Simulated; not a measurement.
{"formula": "V2NiIr9", "space_group": "P4/mmm", "property": "Bader charges", "method": {"name": "r²SCAN, with Bader's analysis of the density", "program": "our DFT code", "known_error": "In our tests on over 100 crystals, our DFT code's and VASP's mean charges of an element differed by 0.01 e in the median, and by about 0.3 e at most, in perchlorates, where our DFT code's match a calculation with all the electrons."}, "notes": ["Sites are numbered by element in the order of the structure's list, and are given only where an element's atoms differ by 0.05 e or more.", "A Bader charge is not an oxidation state: in a salt it's usually smaller, and in an alloy it also counts how the atoms share the space.", "Our own script averages the atoms' charges, and gives any maximum of the density on a bond between two like atoms of a non-metal or metalloid to those atoms.", "Electrons between the atoms, as in an electride, count as an atom's unless the density has a maximum there.", "The values leave out spin–orbit coupling."], "caution": "The crystal's structure or ground state is in some doubt; see the notes after the results.", "structure": {"cell": {"a": 3.8, "c": 11.386}, "sites": [["V", "2g", 0, 0, 0.3274], ["Ni", "1a", 0, 0, 0], ["Ir", "1c", 0.5, 0.5, 0], ["Ir", "2e", 0, 0.5, 0.5], ["Ir", "2h", 0.5, 0.5, 0.3339], ["Ir", "4i", 0, 0.5, 0.1687]], "relaxed_in": "r²SCAN", "starting_structure": "a calculated one from the Alexandria database"}, "values": {"mean_charges_e": {"V": 1.41, "Ni": 0.38, "Ir": -0.36}, "charges_of_unlike_sites_e": {"Ir1": -0.22, "Ir2": -0.44, "Ir3": -0.42, "Ir4": -0.32}, "mean_basin_volumes_Å3": {"V": 8.3, "Ni": 9.7, "Ir": 15.3}}, "ground_state": {"method": "r²SCAN", "program": "our DFT code", "energy_above_hull_meV_per_atom": 29, "magnetic_order": "antiferromagnetic", "kind_of_order_is_decided_in_this_method": false}, "notes_on_the_results": {"notes": ["The remaining notes are on the crystal's structure and ground state.", "The magnetic order is undecided, since the lowest states are too close to rank with confidence. DFT often gives a metal weak moments that the real one lacks, so this one's may not be real."]}, "run_times": {"this_property": ["Our DFT code, r²SCAN single point with Bader charges (24 atoms, 400 k-points, spin-polarised): 1.8 min on 16 vCPUs (AMD EPYC)."]}}